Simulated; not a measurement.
{"formula": "Cs3H2Br", "space_group": "P-3m1", "property": "band gap", "method": {"name": "HSE06, without phonons or spin–orbit coupling, but for the values that name the coupling", "program": "dft", "known_error": "In our tests on 150 semiconductors to which it gave 1 to 4 eV, HSE06 missed the measured gap by 0.3 eV on average, and was up to about 1 eV too narrow in ionic ones."}, "structure": {"cell": {"a": 4.672, "c": 11.492}, "sites": [["Cs", "1a", 0, 0, 0], ["Cs", "2d", "1/3", "2/3", 0.2991], ["H", "2d", "1/3", "2/3", 0.8503], ["Br", "1b", 0, 0, 0.5]], "relaxed_in": "r²SCAN+rVV10", "starting_structure": "a calculated one from the Open Quantum Materials Database"}, "values": {"band_gap_eV": 3.7, "gap_type": "indirect", "valence_top_at": "M", "conduction_bottom_at": "Γ", "least_direct_gap_eV": 3.75, "least_direct_gap_at": "Γ", "band_gap_with_spin_orbit_eV": 3.7}, "ground_state": {"method": "r²SCAN+rVV10", "program": "dft", "energy_above_hull_meV_per_atom": 32, "band_gap_eV": 3.0, "magnetic_order": "none"}, "notes_on_the_results": {"notes": ["Spin–orbit coupling doesn't change the gap in r²SCAN on this structure, and so is taken not to change HSE06's."]}, "run_times": {"this_property": ["HSE06 single point with band energies (6 atoms, 50 k-points, bands at 4 k-points): 14 s on 16 vCPUs (Intel Xeon).", "r²SCAN single point, 2 runs (6 atoms): 6 s (243 k-points) and 10 s (50 k-points) on 4 vCPUs (Intel Xeon).", "r²SCAN single point with band energies, 2 runs (6 atoms, 50 k-points): 4 s (bands at 19 k-points) and 6 s (bands at 52 k-points) on 4 vCPUs (Intel Xeon).", "r²SCAN+SOC single point with band energies (6 atoms, 50 k-points, with a search for the band edges over many further k-points): 7 s on 16 vCPUs (Intel Xeon).", "Together these used 7.3 vCPU-minutes.", "Of these, the runs added for a study of the band edges with spin–orbit coupling (methods run: r²SCAN, r²SCAN+SOC) used 3.6 vCPU-minutes.", "A calculation may also rest on runs that weren't added for it."]}}